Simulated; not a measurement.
{"conductor": "Co (fcc)", "space_group": "Fm-3m (225)", "shape": "a free-standing (111) film", "atoms_in_the_bare_cut's_repeat": "Co11", "nominal_thickness_nm_at_PBEsol's_lattice": 2.2, "series": ["The (111) films of Co (fcc)"], "about": "The ballistic conductance counts the channels that are open along the current, with the atoms at rest. It's the most that this perfect periodic structure could pass, with ideal contacts, and isn't a resistivity: a real line conducts far less once it's longer than a mean free path, and roughness can scatter its surface's states most.", "method": "Plane-wave PAW DFT in VASP, in PBEsol, r²SCAN and RPBE, at 450 eV, with the datasets Co, about 15 Å of vacuum and no dipole correction. The structure is PBEsol's, and in r²SCAN and RPBE it's scaled evenly to that method's own bulk volume, without being relaxed again. The self-consistent run, which gives the work function, has a Gaussian smearing of 0.06 eV, and k-points that span 60 Å or more. In its fixed potential we took the bands and their slopes at 980 k-points in PBEsol, on a mesh that is 2 times as fine near the Fermi level. Our own script then continued each level linearly across its cell of that mesh, found the chemical potential at 300 K, and averaged the number of open channels over the electrons' energies. The bulk's values are calculated likewise, along the same direction. The nominal thickness is that of a layer that holds the conductor's atoms at the bulk's mean volume for an atom. The excess energy is at 0 K, over as much of the bulk crystal as its atoms make. 1 fΩ m² is 10⁻¹⁵ Ω m², and one quantum is 77.5 µS.", "structure_found_by": "It's a flat cut through the crystal. It keeps PBEsol's bulk lattice along its plane, in the shortest repeat. PBEsol relaxed all its atoms, both as cut and from a shaken start with no symmetry. The shaken one ended no lower, to within 5 meV, so PBEsol then relaxed the other. Longer repeats and other packings weren't searched, so it needn't be the lowest form, and a real film might reconstruct or break up. PBEsol's relaxation has 0.1 eV of smearing, and k-points that span 40 Å or more. With those it also tried a start with parallel moments and one with mixed signs. As in the bulk, it was relaxed with moments, and the lowest state was kept. The other methods start from its moments. Each method's final run also started from larger moments, whose state is taken, with no further relaxation, if it's over 3 meV lower. Another magnetic order may be lower still.", "tests": "Our sums gave free electrons' exact conductance within 1% in one, two and three dimensions, but they can miscount at a node or a small gap, usually upwards, unless the mesh there is very fine. Several metals' bulk conductances are within about 1% of those that a second code, our DFT code, gave by another method, and CoSi's and CuAl2's within 3%. A finer mesh moved most tested bulks' by at most about 1%. In seven films, of Cu, Ru, Mo, NiAl, MoP, CoSi and NbAs, a cutoff of 600 eV, 5 Å more vacuum, denser k-points or a finer mesh for the bands moved r²SCAN's conductance by at most 1.1%, its excess energy by 0.4% and its work function by 0.03 eV (0.7%). ", "lab_check": "The conductance hasn't been checked against measurements. The work functions missed our check, on 24 clean faces of ten elements, in films of 1.5 nm or more, against Derry, Kern and Worth's recommended values (as arXiv:1902.07811 quotes them). On average r²SCAN's were 0.28 eV (5.9%) off, PBEsol's 0.20 eV (4.2%) and RPBE's 0.41 eV (8.7%), mostly too low, where our mark was 5%. Their changes between faces were 38 to 43% off, against a mark of 35%, though about 89% had the right sign.", "results": {"PBEsol": {"ballistic_conductance_along": {"[10-1]": {"in_quanta_of_2e2_over_h_per_nm_of_width": 36.8, "per_area_of_the_cross_section_per_fOhm_m2": 1.3, "the_bulk's_per_fOhm_m2": 1.66, "over_the_bulk's": 0.779, "quanta_with_the_chemical_potential_shifted_by_eV": {"-0.2": 34.6, "-0.1": 35.3, "+0.1": 38.4, "+0.2": 40.6}, "percent_in_the_up_spin": 40, "conductivity_over_the_bulk's_if_all_states_had_one_lifetime": 0.765}, "[1-21]": {"in_quanta_of_2e2_over_h_per_nm_of_width": 35.8, "per_area_of_the_cross_section_per_fOhm_m2": 1.26, "the_bulk's_per_fOhm_m2": 1.68, "over_the_bulk's": 0.753, "quanta_with_the_chemical_potential_shifted_by_eV": {"-0.2": 33.4, "-0.1": 34.3, "+0.1": 37.4, "+0.2": 39.6}, "percent_in_the_up_spin": 39, "conductivity_over_the_bulk's_if_all_states_had_one_lifetime": 0.765}}, "density_of_states_at_the_chemical_potential_per_eV_and_atom_of_the_conductor": 1.18, "the_bulk's_density_of_states": 1.17, "work_function_eV": 5.18, "excess_energy_eV_per_atom": 0.145, "excess_energy_per_nominal_surface_J_m2": 2.47, "moments_in_the_atoms'_spheres_muB": {"least": 1.6, "most": 1.7, "sum": 17.89}}, "r²SCAN": {"lengths_scaled_by": 1.0144, "ballistic_conductance_along": {"[10-1]": {"in_quanta_of_2e2_over_h_per_nm_of_width": 32.9, "per_area_of_the_cross_section_per_fOhm_m2": 1.14, "the_bulk's_per_fOhm_m2": 1.3, "over_the_bulk's": 0.879, "quanta_with_the_chemical_potential_shifted_by_eV": {"-0.2": 32.6, "-0.1": 32.9, "+0.1": 32.9, "+0.2": 33.8}, "percent_in_the_up_spin": 50, "conductivity_over_the_bulk's_if_all_states_had_one_lifetime": 0.861}, "[1-21]": {"in_quanta_of_2e2_over_h_per_nm_of_width": 31.3, "per_area_of_the_cross_section_per_fOhm_m2": 1.09, "the_bulk's_per_fOhm_m2": 1.27, "over_the_bulk's": 0.856, "quanta_with_the_chemical_potential_shifted_by_eV": {"-0.2": 31.1, "-0.1": 31.3, "+0.1": 31.2, "+0.2": 32.1}, "percent_in_the_up_spin": 49, "conductivity_over_the_bulk's_if_all_states_had_one_lifetime": 0.861}}, "density_of_states_at_the_chemical_potential_per_eV_and_atom_of_the_conductor": 0.666, "the_bulk's_density_of_states": 0.623, "work_function_eV": 5.1, "excess_energy_eV_per_atom": 0.144, "excess_energy_per_nominal_surface_J_m2": 2.38, "moments_in_the_atoms'_spheres_muB": {"least": 1.87, "most": 1.91, "sum": 20.72}}, "RPBE": {"lengths_scaled_by": 1.0254, "ballistic_conductance_along": {"[10-1]": {"in_quanta_of_2e2_over_h_per_nm_of_width": 35.5, "per_area_of_the_cross_section_per_fOhm_m2": 1.22, "the_bulk's_per_fOhm_m2": 1.59, "over_the_bulk's": 0.764, "quanta_with_the_chemical_potential_shifted_by_eV": {"-0.2": 34.3, "-0.1": 34.7, "+0.1": 37.3, "+0.2": 39.6}, "percent_in_the_up_spin": 42, "conductivity_over_the_bulk's_if_all_states_had_one_lifetime": 0.784}, "[1-21]": {"in_quanta_of_2e2_over_h_per_nm_of_width": 34.3, "per_area_of_the_cross_section_per_fOhm_m2": 1.18, "the_bulk's_per_fOhm_m2": 1.6, "over_the_bulk's": 0.739, "quanta_with_the_chemical_potential_shifted_by_eV": {"-0.2": 32.7, "-0.1": 33.4, "+0.1": 36.1, "+0.2": 38.4}, "percent_in_the_up_spin": 41, "conductivity_over_the_bulk's_if_all_states_had_one_lifetime": 0.784}}, "density_of_states_at_the_chemical_potential_per_eV_and_atom_of_the_conductor": 1.19, "the_bulk's_density_of_states": 1.24, "work_function_eV": 4.81, "excess_energy_eV_per_atom": 0.114, "excess_energy_per_nominal_surface_J_m2": 1.84, "moments_in_the_atoms'_spheres_muB": {"least": 1.69, "most": 1.76, "sum": 18.81}}}, "agreement_on_the_conductance_per_area": {"[10-1]": {"range_across_methods_as_percent_of_their_mean": 13, "it_is": "below the bulk's in every method"}, "[1-21]": {"range_across_methods_as_percent_of_their_mean": 15, "it_is": "below the bulk's in every method"}}, "inside_the_film": {"about": "In PBEsol. The shares of the conductance along [10-1] weigh each state by its projections on the atoms' spheres, which favour d orbitals.", "layers": 11, "spacings_of_the_top_layers_in_the_bulk_and_here_A": [[1.999, 1.935], [1.999, 2.035], [1.999, 1.983]], "percent_of_the_conductance_by_layer_from_the_top": [["Co", 8.7], ["Co", 7.6], ["Co", 10.1], ["Co", 8.9], ["Co", 10.3], ["Co", 9.0], ["Co", 10.3], ["Co", 8.9], ["Co", 10.1], ["Co", 7.6], ["Co", 8.7]]}, "structure_in_PBEsol": {"repeat_A": [[2.4482, 0.0, 0.0], [1.2241, 2.1202, 0.0]], "currents'_directions": {"[10-1]": [1.0, 0.0, 0.0], "[1-21]": [0.0, -1.0, 0.0]}, "atoms_A": [["Co", 1.224, 0.707, 7.542], ["Co", 0.0, 0.0, 9.477], ["Co", 2.448, 1.413, 11.511], ["Co", 1.224, 0.707, 13.495], ["Co", 0.0, 0.0, 15.501], ["Co", 2.448, 1.413, 17.5], ["Co", 1.224, 0.707, 19.499], ["Co", 0.0, 0.0, 21.505], ["Co", 2.448, 1.413, 23.489], ["Co", 1.224, 0.707, 25.523], ["Co", 0.0, 0.0, 27.458]], "their_moments_muB": [1.71, 1.64, 1.61, 1.62, 1.61, 1.62, 1.61, 1.62, 1.61, 1.64, 1.71]}, "run_times": ["PBEsol relaxation of a bulk crystal, in VASP, 2 runs (1 atoms): 10 to 25 s each on 16 vCPUs (AMD EPYC).", "PBEsol bands of a bulk crystal, in VASP (1 atoms): 62 s on 16 vCPUs (AMD EPYC).", "r²SCAN relaxation of a bulk crystal, in VASP, 2 runs (1 atoms): 33 to 88 s each on 16 vCPUs (AMD EPYC, Intel Xeon).", "r²SCAN bands of a bulk crystal, in VASP (1 atoms): 615 s on 16 vCPUs (Intel Xeon).", "RPBE relaxation of a bulk crystal, in VASP, 2 runs (1 atoms): 8 to 26 s each on 16 vCPUs (AMD EPYC, Intel Xeon).", "RPBE bands of a bulk crystal, in VASP (1 atoms): 93 s on 16 vCPUs (AMD EPYC).", "PBEsol relaxation of a film, in VASP, 3 runs (11 atoms): 256 to 2,146 s each on 16 vCPUs (AMD EPYC, Intel Xeon).", "PBEsol single point of a film, in VASP, 3 runs (11 atoms): 182 to 342 s each on 16 vCPUs (AMD EPYC, Intel Xeon).", "PBEsol bands of a film, in VASP (11 atoms): 2,485 s on 16 vCPUs (AMD EPYC).", "PBEsol single point of a bulk crystal, in VASP (1 atoms): 74 s on 16 vCPUs (AMD EPYC).", "r²SCAN bands of a film, in VASP (11 atoms): 4,310 s on 16 vCPUs (AMD EPYC).", "r²SCAN single point of a film, in VASP (11 atoms): 2,116 s on 16 vCPUs (Intel Xeon).", "r²SCAN single point of a bulk crystal, in VASP (1 atoms): 215 s on 16 vCPUs (AMD EPYC).", "RPBE bands of a film, in VASP (11 atoms): 2,203 s on 16 vCPUs (AMD EPYC).", "RPBE single point of a film, in VASP (11 atoms): 529 s on 16 vCPUs (AMD EPYC).", "RPBE single point of a bulk crystal, in VASP (1 atoms): 97 s on 16 vCPUs (AMD EPYC)."]}